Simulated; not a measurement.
{"formula": "YbMg2Bi2", "space_group": "P-3m1", "property": "Bader charges", "method": {"name": "r²SCAN+rVV10, with Bader's analysis of the density", "program": "our DFT code", "known_error": "In our tests on over 100 crystals, our DFT code's and VASP's mean charges of an element differed by 0.01 e in the median, and by about 0.3 e at most, in perchlorates, where our DFT code's match a calculation with all the electrons."}, "notes": ["A Bader charge is not an oxidation state: in a salt it's usually smaller, and in an alloy it also counts how the atoms share the space.", "Our own script averages the atoms' charges, and gives any maximum of the density on a bond between two like atoms of a non-metal or metalloid to those atoms.", "Electrons between the atoms, as in an electride, count as an atom's unless the density has a maximum there.", "The values leave out spin–orbit coupling.", "The remaining notes are on the crystal's structure and ground state.", "r²SCAN binds trivalent Yb too weakly, by about 0.6 eV for each Yb atom beyond its usual error, and divalent YbCl₂ by 0.4, in our tests against measurement."], "caution": "The crystal's structure or ground state is in some doubt; see the notes after the results.", "structure": {"cell": {"a": 4.721, "c": 7.566}, "sites": [["Yb", "1a", 0, 0, 0], ["Mg", "2d", "1/3", "2/3", 0.3694], ["Bi", "2d", "1/3", "2/3", 0.7623]], "relaxed_in": "r²SCAN+rVV10", "starting_structure": "a measured one from the Crystallography Open Database"}, "values": {"mean_charges_e": {"Yb": 1.37, "Mg": 1.53, "Bi": -2.21}, "mean_basin_volumes_Å3": {"Yb": 19.4, "Mg": 8.1, "Bi": 55.3}}, "ground_state": {"method": "r²SCAN+rVV10", "program": "our DFT code", "energy_above_hull_meV_per_atom": 0, "magnetic_order": "none"}, "notes_on_the_results": {"notes": ["The remaining notes are on the crystal's structure and ground state.", "r²SCAN puts ytterbium's filled 4f states too high, which often closes a gap. In that functional the crystal's electrons nearly fill whole bands, so the real one may well be a semiconductor.", "Spin–orbit coupling takes the ground state's density of states at the Fermi level from 0.09 to 2.25 per eV per atom. So large a change may come from a sharp peak, and is then unreliable."]}, "run_times": {"this_property": ["Our DFT code, r²SCAN+rVV10 single point with Bader charges (5 atoms, 756 k-points): 23 s on 4 vCPUs (AMD EPYC)."]}}